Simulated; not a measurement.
{"formula": "NbNi4Ag", "space_group": "F-43m", "property": "Bader charges", "method": {"name": "r²SCAN, with Bader's analysis of the density", "program": "our DFT code", "known_error": "In our tests on over 100 crystals, our DFT code's and VASP's mean charges of an element differed by 0.01 e in the median, and by about 0.3 e at most, in perchlorates, where our DFT code's match a calculation with all the electrons."}, "notes": ["A Bader charge is not an oxidation state: in a salt it's usually smaller, and in an alloy it also counts how the atoms share the space.", "Our own script averages the atoms' charges, and gives any maximum of the density on a bond between two like atoms of a non-metal or metalloid to those atoms.", "Electrons between the atoms, as in an electride, count as an atom's unless the density has a maximum there."], "values": {"mean_charges_e": {"Nb": 1.38, "Ni": -0.29, "Ag": -0.23}, "mean_basin_volumes_Å3": {"Nb": 13.3, "Ni": 11.4, "Ag": 15.5}}, "structure": {"cell": {"a": 6.681}, "sites": [["Nb", "4a", 0, 0, 0], ["Ni", "16e", 0.6249, 0.6249, 0.6249], ["Ag", "4c", 0.25, 0.25, 0.25]], "relaxed_in": "r²SCAN", "starting_structure": "a calculated one from the Alexandria database"}, "ground_state": {"method": "r²SCAN", "program": "our DFT code", "energy_above_hull_meV_per_atom": 70, "magnetic_order": "none"}, "run_times": {"this_property": ["Our DFT code, r²SCAN single point with Bader charges (6 atoms, 11×11×11 k-mesh): 15 s on 4 vCPUs (AMD EPYC)."]}}